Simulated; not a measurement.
{"formula": "Sc3Ni4Sn2Si2", "space_group": "Immm", "property": "electric field gradients and quadrupole couplings", "method": {"name": "r²SCAN", "program": "our DFT code", "known_error": "In our tests on 74 crystals, 83 quadrupole couplings of various elements lay typically 10% from the measured ones, and within 25% four times in five, though small ones can be far off."}, "notes": ["The gradients are for atoms at rest. Vzz is the tensor's principal value of largest size. A coupling is the size of eQVzz/h, for the isotope's tabulated quadrupole moment Q (Stone, IAEA, INDC(NDS)-0833, 2021). A site's number counts its element's sites in the structure's order.", "Spin–orbit coupling is left out, which can move the gradients at and beside Sn. In our tests it moved some heavy elements' by next to nothing, and Bi's in Bi₂Se₃ by over half.", "The gradient at Ni is less sure than the known error says. In our repeats of gradients over 0.3 × 10²¹ V/m² that passed our other checks, our DFT code's and VASP's sizes differed by over a quarter at 17 of 48 sites of Ni and 12 of 44 of Ir, against 4% of all others."], "caution": "Some of these results are doubtful; see the notes after them.", "values": {"sites": {"Sc1": {"Vzz_1e21_V_per_m2": 1.84, "asymmetry": 0.99, "isotope": "45Sc", "quadrupole_coupling_size_MHz": 9.76, "highest_NQR_line_MHz": 1.87}, "Sc2": {"Vzz_1e21_V_per_m2": -1.74, "asymmetry": 0.48, "Vzz_axis": "along c", "isotope": "45Sc", "quadrupole_coupling_size_MHz": 9.25, "highest_NQR_line_MHz": 1.94}, "Ni": {"Vzz_1e21_V_per_m2": -1.88, "asymmetry": 0.76, "isotope": "61Ni", "quadrupole_coupling_size_MHz": 7.38, "highest_NQR_line_MHz": 4.03}, "Sn": {"Vzz_1e21_V_per_m2": 10.5, "asymmetry": 0.14}, "Si": {"Vzz_1e21_V_per_m2": 2.47, "asymmetry": 0.99}}}, "structure": {"cell": {"a": 3.924, "b": 6.699, "c": 13.305}, "sites": [["Sc", "2a", 0, 0, 0], ["Sc", "4j", 0.5, 0, 0.3648], ["Ni", "8l", 0, 0.305, 0.3106], ["Sn", "4h", 0, 0.2064, 0.5], ["Si", "4i", 0, 0, 0.2187]], "relaxed_in": "r²SCAN", "starting_structure": "a calculated one from the Open Quantum Materials Database"}, "ground_state": {"method": "r²SCAN", "program": "our DFT code", "energy_above_hull_meV_per_atom": 38, "magnetic_order": "none"}, "notes_on_the_results": {"notes": ["At Ni, Sn and Si, a coarser mesh of k-points may change the gradient by up to a quarter, or by 0.04 × 10²¹ V/m² where it is small.", "Where the asymmetry is near 1, Vzz's sign and axis say little."]}, "run_times": {"this_property": ["Our DFT code, r²SCAN single point with electric field gradients (11 atoms, 1,080 k-points): 23 s on 16 vCPUs (AMD EPYC).", "Our DFT code, r²SCAN single point with electric field gradients (11 atoms, 540 k-points): 48 s on 4 vCPUs (AMD EPYC).", "Together these used 9.3 vCPU-minutes."]}}